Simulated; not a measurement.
{"formula": "CuSc2SbO6", "space_group": "R3", "property": "band gap under pressure", "method": {"name": "r²SCAN, from cells of slightly less and more volume with the shape and atoms relaxed, at 0 K", "program": "dft", "known_error": "In our tests of r²SCAN on nine mostly stiff crystals without moments, the gap's dE/d ln V was on average 1.0 eV from the measured one and its dE/dP 7 meV per GPa, though a soft crystal's error per GPa can be many times that."}, "notes": ["The slopes leave out spin–orbit coupling, which can change them.", "The remaining notes are on the crystal's structure and ground state.", "r²SCAN binds monovalent Cu in oxides too weakly against divalent Cu and the metal, by about 0.1 eV for each Cu atom in our test against measurement. So it makes Cu₂O unstable against CuO and Cu, though the real one is stable.", "r²SCAN puts Cu's and Ag's filled d levels too high, so such a compound's gap is typically 0.8 to 1.5 eV too narrow, and can close."], "values": {"gap_slope_with_pressure_meV_per_GPa": 14.1, "gap_slope_with_log_volume_eV": -1.92, "least_direct_gap_slope_with_log_volume_eV": -1.99, "hydrostatic_bulk_modulus_GPa": 137}, "structure": {"cell": {"a": 5.327, "c": 14.612}, "sites": [["Cu", "3a", 0, 0, 0], ["Sc", "3a", 0, 0, 0.2355], ["Sc", "3a", 0, 0, 0.7454], ["Sb", "3a", 0, 0, 0.4379], ["O", "9b", 0.0045, 0.3464, 0.1673], ["O", "9b", 0.0233, 0.7262, 0.3453]], "relaxed_in": "r²SCAN", "starting_structure": "a calculated one from the Alexandria database"}, "ground_state": {"method": "r²SCAN", "program": "dft", "energy_above_hull_meV_per_atom": 103, "band_gap_eV": 1.15, "band_gap_with_spin_orbit_eV": 1.12, "magnetic_order": "none"}, "notes_on_the_results": {"notes": ["With 2% less and more volume (steps of 0.02 in ln V), and the shape and atoms relaxed, the pressure changes by +2.83 and −2.64 GPa, which is a bulk modulus of 137 GPa. Each 1% of volume changes a by 0.22% and c by 0.57%.", "The r²SCAN gap changes by +39 meV when squeezed and by −38 meV when stretched, so dE/d ln V is −1.92 eV and dE/dP is 14.1 meV per GPa.", "The least direct gap changes by +40 meV when squeezed and by −39 meV when stretched, so its dE/d ln V is −1.99 eV and its dE/dP is 14.5 meV per GPa."]}, "run_times": {"this_property": ["r²SCAN relaxation in a fixed cell, 5 runs (10 atoms, 7×7×7 k-mesh): from 11 s (2 steps) to 18 s (6 steps) on 16 vCPUs (AMD EPYC), summing to 71 s.", "r²SCAN single point with band energies, 3 runs (10 atoms, 98 k-points, bands at 51 k-points): 13 s each on 4 vCPUs (AMD EPYC), summing to 39 s.", "Together these used 22 vCPU-minutes."]}}